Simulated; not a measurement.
{"molecule": "TiH2", "what": "The cross section and rate for the ionisation of titanium dihydride by electrons, with its polarisability, in the gas", "formula": "H2Ti", "about": "Each species is calculated as one molecule in vacuum, in its lowest form found. Molecules are chosen to fill series, and some have never been made.", "series": ["The ions of MH2, in the gas", "The ions of TiHX, in the gas", "The ions of TiX2, in the gas", "The ions of TiCp₂₋ₙHₙ, in the gas", "The ions of TiHₙ, in the gas", "The ions of TiH2Fₙ, in the gas", "The ions of TiH₂₋ₙFₙ, in the gas", "The ions of TiH2Clₙ, in the gas", "The ions of TiH₂₋ₙClₙ, in the gas"], "method": {"structure": "The lowest form found of the neutral, a triplet, from starts that the learned potential OrbMol-v2 proposed. It was relaxed in ωB97X-D3(BJ), in PySCF.", "cross_section": "The binary-encounter-Bethe (BEB) model of Kim and Rudd (Phys. Rev. A 50, 3954), a formula with no fitted constant, on the binding and kinetic energies of Hartree–Fock orbitals from PySCF 2.15.1. Those are in def2-TZVP. The level with the largest share (91%) of the orbital that ωB97X-D3(BJ)'s ion lacks is moved to ωB97M-V's vertical ionisation energy, as is any that lies above that, and the others keep Hartree–Fock's energies, which are often too deep. The rates depend strongly on those levels, so they're rougher than the peak. It's the total over all the ions that a collision gives, but leaves out excitation followed by autoionisation. Orbitals of like energies are listed together. Atoms beyond Ne have that basis uncontracted, and SBKJC core potentials, after Huo and Kim (Chem. Phys. Lett. 319, 576). Ionisation from those cores is left out.", "on_G₀W₀'s_levels": "The same sum, on ωB97X-D3(BJ)'s orbitals in that basis, with their binding energies from PySCF's G₀W₀ (density-fitted, by analytic continuation), and with no level moved. Each estimates a band of the photoelectron spectrum, without spin–orbit coupling, though beyond about 20 eV a real band often breaks up into satellites. Levels that DFT puts deeper than 40 eV only keep DFT's energies, and are marked so. A level's make-up is Löwdin's, in the free atoms' orbitals. Each spin has levels of its own, which only roughly stand for the ion's multiplets.", "dipole_and_polarisability": "ωB97M-V without its VV10 term, in PySCF, with all electrons in x2c-TZVPPall and diffuse functions. The polarisability is the electronic part alone, from the dipole in small static fields."}, "checks_against_measurements": ["On 1 measured peak cross section of a transition metal's compound, BEB on Hartree–Fock's levels is off by 0.30 Å² (2.0%), but that is too few to judge. BEB on G₀W₀'s levels is off by 9.7%.", "The rates, and the cross sections away from the peak, aren't checked.", "On 23 measured first photoelectron bands of transition metals' compounds (mostly closed shells), G₀W₀ is off by a mean of 0.25 eV (2.6%) and at most 0.7 eV, which passes the limit of 5% that was set beforehand. Their deeper levels aren't checked.", "On 16 measured polarisabilities (of hydrides, halides, three metallocenes and OsO4), ωB97M-V is off by a mean of 0.31 Å³ (3.6%), which passes the limit of 6% that was set beforehand, as do its trends. It had no case like this one, so this counts as unchecked."], "vertical_ionisation_energy_eV": {"ωB97M-V": 7.67, "PBE0-D3(BJ)": 7.71, "r²SCAN-D4": 7.73, "B2GP-PLYP-D3(BJ)": 7.75, "CCSD(T)": 7.68}, "Hartree–Fock_orbitals_[binding_eV,kinetic_eV,electrons]": [[9.1, 46.8, 1, "moved to the ionisation energy"], [9.6, 19.8, 1], [9.9, 18.0, 1], [11.0, 14.3, 1], [11.6, 102.9, 1], [11.9, 49.5, 1], [46.8, 65.1, 3], [50.8, 65.2, 3], [77.2, 36.8, 1], [80.6, 36.9, 1]], "BEB_cross_section_Å²": {"8 eV": 0.03, "10 eV": 0.271, "12 eV": 0.921, "15 eV": 2.04, "20 eV": 3.38, "30 eV": 4.75, "50 eV": 5.43, "70 eV": 5.43, "100 eV": 5.11, "200 eV": 3.95, "500 eV": 2.31, "1000 eV": 1.4}, "its_peak": {"eV": 59, "Å²": 5.47}, "BEB_rate_coefficient_for_Maxwellian_electrons_m³_per_s": {"kT = 2 eV": {"value": 4.6e-16, "with_the_methods'_highest_and_lowest_ionisation_energies": [4.5e-16, 4.6e-16]}, "kT = 3 eV": {"value": 2.8e-15, "with_the_methods'_highest_and_lowest_ionisation_energies": [2.7e-15, 2.8e-15]}, "kT = 5 eV": {"value": 1.4e-14, "with_the_methods'_highest_and_lowest_ionisation_energies": [1.3e-14, 1.4e-14]}, "kT = 10 eV": {"value": 5.3e-14, "with_the_methods'_highest_and_lowest_ionisation_energies": [5.3e-14, 5.3e-14]}}, "on_G₀W₀'s_levels": {"G₀W₀_levels_[binding_eV,kinetic_eV,electrons,make-up]": [[7.7, 61.9, 1, "54% Ti 3d, 38% Ti 4s"], [8.7, 101.9, 1, "95% Ti 3d"], [9.6, 23.0, 1, "80% H 1s"], [9.6, 27.0, 1, "75% H 1s, 21% Ti 3d"], [10.6, 16.6, 1, "60% H 1s, 28% Ti 4s"], [10.8, 31.1, 1, "51% H 1s, 29% Ti 3d"], [42.1, 64.7, 3, "100% Ti 3p", "DFT's"], [44.0, 65.0, 3, "100% Ti 3p", "DFT's"], [67.5, 36.6, 1, "99% Ti 3s", "DFT's"], [69.2, 36.7, 1, "99% Ti 3s", "DFT's"]], "BEB_cross_section_Å²": {"8 eV": 0.0184, "10 eV": 0.3, "12 eV": 1.06, "15 eV": 2.21, "20 eV": 3.58, "30 eV": 4.98, "50 eV": 5.76, "70 eV": 5.8, "100 eV": 5.51, "200 eV": 4.3, "500 eV": 2.52, "1000 eV": 1.53}, "its_peak": {"eV": 62, "Å²": 5.83}, "BEB_rate_coefficient_for_Maxwellian_electrons_m³_per_s": {"kT = 2 eV": 4.9e-16, "kT = 3 eV": 3e-15, "kT = 5 eV": 1.4e-14, "kT = 10 eV": 5.6e-14}, "agreement": "Its first level, at 7.75 eV, is 1% above ωB97M-V's vertical ionisation energy. Its peak is 7% above that on Hartree–Fock's levels, and its rate at kT = 3 eV is 8% above theirs."}, "in_ωB97M-V": {"dipole_moment_D": 3.3, "mean_polarisability_Å³": 8.72}, "atoms_in_ωB97X-D3(BJ)_Å": "Ti 0.000 0.000 0.000; H 1.698 0.494 0.098; H -1.253 0.811 -0.954", "run_times": ["ωB97X-D3(BJ) relaxations of a neutral species, with its vibrations, and its single points in four functionals and with spin–orbit coupling, and its ions at that structure, its Hartree–Fock orbitals and its dipole in small fields, in PySCF (3 atoms): 170 s on 4 vCPUs (AMD EPYC).", "ωB97X-D3(BJ) single points of a neutral and its cation, with the neutral's Hartree–Fock orbitals and G0W0 levels, in PySCF (3 atoms): 20 s on 4 vCPUs (Intel Xeon)."]}